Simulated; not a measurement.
{"reaction": "[Cd(H₂O)₇]²⁺ + C₃H₂O₄²⁻ ⇌ [Cd(C₃H₂O₄)(H₂O)₆] + H₂O", "what": "Binding of C₃H₂O₄²⁻, to give Cd(II) with 1 × malonate, at a net charge of 0", "ligand": {"name": "malonate", "as_a_neutral_molecule": "C₃H₄O₄", "SMILES_without_its_movable_protons,_and_with_its_donors_numbered": "[O-:1]C(=[O:2])CC([O-:3])=[O:4]"}, "about": "An equilibrium in water at 25 °C and infinite dilution, of the sort that decides what wet etches, cleans and polishes dissolve and keep in solution. A complex here has one central atom, and is given in its lowest form found, with whatever number of bound waters that has. Ions and ligands are crossed to fill series, so many of these species would really precipitate, polymerise or react further, or form too slowly to be seen, and none of that is considered.", "series": ["Binding of C₃H₂O₄²⁻, to give M(II) with 1 × malonate, at a net charge of 0", "Binding of L, with a charge of −2, to give Cd(II) with 1 × L, at a net charge of 0", "Binding of C₃H₂O₄²⁻, to give Cd(II) with n × malonate, at a net charge of +2 − 2n"], "method": {"solvent": "There are two models of the water, both inside a continuum. The fuller one gives each solute 12 explicit outer waters, beyond any that are bound to its centre. The other has no outer waters. The continuum has no hydrogen bonds, and hydrates small or highly charged ions too weakly, so without outer waters a reaction that neutralises charge is often too favourable by many powers of ten.", "structures": "The learned potential OrbMol-v2, with a cheap continuum and corrections from DFT, searched the number of bound waters, the donors, the protons' places, the shape and the conformation. The lowest forms were then relaxed in B3LYP-D4 by PySCF, in C-PCM water with SMD's radii, with def2-SVP on H to F, def2-TZVP on heavier atoms (less the main groups' f functions), and diffuse functions on N, chalcogens and halogens. They were ranked by their free energy in ωB97M-V, the main method, less 8 kJ/mol for each bound water, which is our estimate of its gain from outer waters. The lowest was given outer waters, as were any close second and any likely form with one or two more bound waters, which may last only among outer ones. The lowest of those was then taken, by that method and the potential's vibrations, or by DFT's own where those were in doubt. It's used in every method. The model with no outer waters uses the form from which that cluster was begun, which needn't be its own lowest. Except under its clusters, a species is described below as it is with no outer waters.", "outer_waters": "The learned potential searched about 250 arrangements of the outer waters on that form, and B3LYP-D4 relaxed the whole of the likeliest cluster in which the solute keeps its protons and ligands. Its vibrations are from one-sided differences of DFT's forces, less the potential's estimate of their anharmonic error. A solute X has the chemical potential of X(H₂O)₁₂, less that of (H₂O)₁₂ at a twelfth of the liquid's concentration. One minimum so stands for the liquid's many arrangements. Bound waters may come off as it relaxes, which leaves more than 12 outer ones, and those further ones are subtracted at water's own chemical potential. The solute's conformation isn't searched again among the waters, so it may keep an inner hydrogen bond that they would really open. A free ligand, or an ion with only water's ligands, usually has the mean of two or three independent searches. Any CCSD(T) value with outer waters is ωB97M-V's, plus what CCSD(T) changes in the reaction without them, in which each proton is for this counted as H₃O⁺ less H₂O. There is none if a species has another form among the waters.", "free_energies": "All methods share the terms for nuclear motion: a rigid rotor with B3LYP-D4's unscaled harmonic vibrations, from differences of its forces, with Grimme's free-rotor entropy for modes under about 100 cm⁻¹. Small imaginary wavenumbers, which waters' nearly free turns often give, count as real. The terms include the spin's multiplicity and the symmetry number, which for a complex and its clusters is that of its donors on the nearest ideal polyhedron, halved if it's chiral and its ligand isn't. A linear complex has the whole molecule's, if that is larger. Other forms, conformers and orbital degeneracy aren't counted. Solutes are at 1 mol/L, and water is the pure liquid.", "energies": "Final energies are single points by PySCF, in the def2-TZVPD basis with density fitting, in SMD's continuum of water at 25 °C, with SMD18's radii for Br and I and at least 2 Å for each metal. Elements past Kr have def2's scalar-relativistic core potentials, and there is no other relativity, no spin–orbit coupling and no counterpoise correction. The second continuum is C-PCM, with 1.2 times the van der Waals radii (1.32 Å for H, and at least 2.4 Å for metals) and no surface tensions. The values in a vacuum are on the same structures. There most ions with two or more negative charges don't bind their last electrons, which only the basis holds in.", "water": "With outer waters, a water molecule's chemical potential is the step from (H₂O)₁₂ to (H₂O)₁₃, by the means of about 16 searches of each. Without them, it's that of one molecule in the continuum, at 55.34 mol/L.", "properties": "Charges, spins and Wiberg's bond orders are of ωB97M-V's orbitals in SMD, in intrinsic atomic orbitals that are built on the free atoms' Hartree–Fock orbitals. The frontier levels are that calculation's too, where the lowest empty one is often a diffuse state, and the dipole is about the centre of mass.", "tests": "Of 464 species that were searched again with twice the starts, 13 came out over 14 kJ/mol lower with outer waters, which is 2.5 powers of ten in a constant, and 13 as much higher. The largest fall was 25 kJ/mol. Of 925 searches of outer waters on ions that had several, 1 ended over 25 kJ/mol above their middle one, or the lower of two. Such a stray is left out, but wouldn't be noticed in a complex with a ligand, which nearly always has only one. In 189 reactions with no outer waters, ωB97M-V/def2-QZVPPD was 2.9 kJ/mol from the main method on average (4.2% of their free energies' mean size). In 189 reactions with no outer waters, ωB97M-V by Psi4 was 0.9 kJ/mol from the main method on average (1.3% of their free energies' mean size).", "runs": "The runs below include those on rival forms, whose warnings needn't apply to the forms that are used."}, "results": [{"model": "with 12 outer waters", "equation": "[Cd(H₂O)₇]²⁺ + C₃H₂O₄²⁻ ⇌ [Cd(C₃H₂O₄)(H₂O)₆] + H₂O", "known_error": "Against 553 binding constants that were measured, or follow from measured constants, ωB97M-V's values with 12 outer waters were 2.5 powers of ten off on average (50% of their mean size), with a mean error of +1.8. The other methods' average misses were: PBE0-D3(BJ) 3.3, r²SCAN-D4 2.9, CCSD(T) 2.5 (on 131). Between like-charged cases that differ only in the ion or the ligand, the 2741 changes were off by 67% of their measured mean size, and 92% of the 1754 of a power of ten or more had the right sign. Within one oxidation state, the 2708 changes were off by 67% of their measured mean size, and 92% of the 1736 of a power of ten or more had the right sign. The check of ωB97M-V, whose marks were 2 powers of ten, 50% and 85%, was missed. For the 172 with a ligand that we class, like this one, as binding by two donors, the mean error was +2.3, with a standard deviation of 1.8. For the 77 with this case's charges, the mean error was +2.1, with a standard deviation of 2.1. For the 25 with this ion, the mean error was +1.1, with a standard deviation of 2.6. For the 6 with this ligand, the mean error was +1.2, with a standard deviation of 2.1.", "scatter": "Independent searches of one solute's outer waters scatter by about 6 kJ/mol, which here is a standard deviation of about 1.4 in the value.", "log₁₀ K of binding": {"ωB97M-V": 1.8, "PBE0-D3(BJ)": 3.1, "r²SCAN-D4": 2.7}, "agreement": "The 3 methods agree in sign, and span 1.3, or 72% of ωB97M-V's value. They share the structures and the model of the water, whose errors aren't in that spread."}, {"model": "with no outer waters", "equation": "[Cd(H₂O)₇]²⁺ + C₃H₂O₄²⁻ ⇌ [Cd(C₃H₂O₄)(H₂O)₆] + H₂O", "known_error": "Against 553 binding constants that were measured, or follow from measured constants, ωB97M-V's values with no outer waters were 9.3 powers of ten off on average (185% of their mean size), with a mean error of +9.3. The other methods' average misses were: PBE0-D3(BJ) 10.0, r²SCAN-D4 10.1, LC-ωPBE-D3(BJ) 10.4, CCSD(T) 9.1 (on 188). Between like-charged cases that differ only in the ion or the ligand, the 2741 changes were off by 121% of their measured mean size, and 93% of the 1754 of a power of ten or more had the right sign. Within one oxidation state, the 2708 changes were off by 120% of their measured mean size, and 93% of the 1736 of a power of ten or more had the right sign. The check of ωB97M-V, whose marks were 2 powers of ten, 50% and 85%, was missed. For the 172 with a ligand that we class, like this one, as binding by two donors, the mean error was +9.8, with a standard deviation of 4.6. For the 77 with this case's charges, the mean error was +10.2, with a standard deviation of 3.4. For the 25 with this ion, the mean error was +6.9, with a standard deviation of 4.5. For the 6 with this ligand, the mean error was +11.8, with a standard deviation of 3.9.", "log₁₀ K of binding": {"ωB97M-V": 8.6, "PBE0-D3(BJ)": 9.4, "r²SCAN-D4": 10.1, "LC-ωPBE-D3(BJ)": 8.1}, "agreement": "The 4 methods agree in sign, and span 2.0, or 23% of ωB97M-V's value. They share the structures and the model of the water, whose errors aren't in that spread.", "in_another_continuum": {"ωB97M-V in C-PCM": 16.7}}], "free_energy's_parts_kJ_per_mol": {"ωB97M-V energy in a vacuum": -1566.9, "ωB97M-V SMD solvation": 1478.9, "B3LYP-D4 nuclear motion, with spin and symmetry": 39.1, "total with no outer waters": -48.9, "ωB97M-V change to the model with outer waters": 38.9, "total with 12 outer waters": -10.0}, "species": [{"species": "[Cd(H₂O)₇]²⁺", "spin": "singlet", "coordination_number": 7, "shape": "capped trigonal prismatic", "bonds_to_the_centre": [{"donor": "H₂O", "B3LYP-D4_lengths_Å": [2.363, 2.377, 2.39, 2.394, 2.402, 2.414, 2.434], "ωB97M-V_bond_orders": [0.1, 0.1, 0.09, 0.09, 0.09, 0.09, 0.08]}], "ωB97M-V_charges_e": {"Cd": 1.61, "H₂O, on average": 0.06}, "most_positive_proton": {"on": "O", "ωB97M-V_charge_e": 0.429, "B3LYP-D4_bond_length_Å": 0.971}, "ωB97M-V_levels_eV": {"highest filled": -11.826, "lowest empty": 0.205}, "ωB97M-V_dipole_D": 5.0, "ωB97M-V_SMD_solvation_energy_kJ_per_mol": -905.4, "B3LYP-D4_zero_point_energy_kJ_per_mol": 440.9, "B3LYP-D4_symmetric_stretch_of_the_bonds_to_the_centre_cm⁻¹": 290, "symmetry_number": 2, "searched": {"relaxations by the learned potential": 264, "constitutions ranked by DFT": 12, "forms that DFT began to relax": 7}, "other_forms": [{"form": "[Cd(H₂O)₆]²⁺", "spin": "singlet", "shape": "octahedral", "donors": {"H₂O": 6}, "free_energy_above_it_with_no_outer_waters_kJ_per_mol": {"ωB97M-V": -4.4, "PBE0-D3(BJ)": -9.8, "r²SCAN-D4": -1.4, "LC-ωPBE-D3(BJ)": -11.4}}, {"form": "[Cd(H₂O)₅]²⁺", "spin": "singlet", "shape": "trigonal bipyramidal", "donors": {"H₂O": 5}, "free_energy_above_it_with_no_outer_waters_kJ_per_mol": {"ωB97M-V": 10.3, "PBE0-D3(BJ)": 2.7, "r²SCAN-D4": 17.3, "LC-ωPBE-D3(BJ)": -0.6}}], "forms_compared_with_outer_waters": {"about": "Each is from its own search, and as DFT left it. Their free energies are by ωB97M-V and the learned potential's vibrations, and are unsure by about 10 kJ/mol. ", "forms": [{"form": "[Cd(H₂O)₇]²⁺", "spin": "singlet", "shape": "capped trigonal prismatic", "donors": {"H₂O": 7}, "free_energy_kJ_per_mol": 0}, {"form": "[Cd(H₂O)₆]²⁺", "spin": "singlet", "shape": "octahedral", "donors": {"H₂O": 6}, "free_energy_kJ_per_mol": 0}]}, "its_clusters_with_outer_waters": [{"hydrogen_bonds_given_to_the_outer_waters": 13, "hydrogen_bonds_taken_from_them": 3, "ωB97M-V_charge_on_them_e": 0.59, "B3LYP-D4_bonds_to_the_centre_Å": {"H₂O": [2.393, 2.398, 2.408, 2.408, 2.417, 2.456, 2.457]}, "ωB97M-V_chemical_potential_less_that_with_no_outer_waters_kJ_per_mol": -9.7}, {"hydrogen_bonds_given_to_the_outer_waters": 14, "hydrogen_bonds_taken_from_them": 4, "ωB97M-V_charge_on_them_e": 0.58, "B3LYP-D4_bonds_to_the_centre_Å": {"H₂O": [2.386, 2.4, 2.403, 2.42, 2.434, 2.437, 2.493]}, "ωB97M-V_chemical_potential_less_that_with_no_outer_waters_kJ_per_mol": -15.1}]}, {"species": "C₃H₂O₄²⁻", "spin": "singlet", "ωB97M-V_most_negative_donor's_charge_e": -0.79, "ωB97M-V_levels_eV": {"highest filled": -9.178, "lowest empty": 1.145}, "ωB97M-V_dipole_D": 4.65, "ωB97M-V_SMD_solvation_energy_kJ_per_mol": -908.0, "B3LYP-D4_zero_point_energy_kJ_per_mol": 134.9, "symmetry_number": 1, "searched": {"relaxations by the learned potential": 176, "constitutions ranked by DFT": 1, "forms that DFT began to relax": 2}, "its_clusters_with_outer_waters": [{"hydrogen_bonds_given_to_the_outer_waters": 0, "hydrogen_bonds_taken_from_them": 9, "ωB97M-V_charge_on_them_e": -0.65, "ωB97M-V_chemical_potential_less_that_with_no_outer_waters_kJ_per_mol": -29.5}, {"hydrogen_bonds_given_to_the_outer_waters": 0, "hydrogen_bonds_taken_from_them": 9, "ωB97M-V_charge_on_them_e": -0.65, "ωB97M-V_chemical_potential_less_that_with_no_outer_waters_kJ_per_mol": -34.2}, {"hydrogen_bonds_given_to_the_outer_waters": 0, "hydrogen_bonds_taken_from_them": 9, "ωB97M-V_charge_on_them_e": -0.63, "ωB97M-V_chemical_potential_less_that_with_no_outer_waters_kJ_per_mol": -34.3}]}, {"species": "[Cd(C₃H₂O₄)(H₂O)₆]", "spin": "singlet", "coordination_number": 7, "shape": "distorted capped trigonal prismatic", "opposite_each_other": ["H₂O and carboxyl O of C₃H₂O₄"], "bonds_to_the_centre": [{"donor": "carboxyl O of C₃H₂O₄", "B3LYP-D4_lengths_Å": [2.277], "ωB97M-V_bond_orders": [0.13]}, {"donor": "H₂O", "B3LYP-D4_lengths_Å": [2.345, 2.407, 2.409, 2.415, 2.422, 2.605], "ωB97M-V_bond_orders": [0.11, 0.09, 0.1, 0.08, 0.09, 0.06]}], "ωB97M-V_charges_e": {"Cd": 1.59, "C₃H₂O₄": -1.66, "H₂O, on average": 0.01}, "most_positive_proton": {"on": "O", "ωB97M-V_charge_e": 0.43, "B3LYP-D4_bond_length_Å": 0.971}, "ωB97M-V_levels_eV": {"highest filled": -9.69, "lowest empty": 0.418}, "ωB97M-V_dipole_D": 27.72, "ωB97M-V_SMD_solvation_energy_kJ_per_mol": -303.7, "B3LYP-D4_zero_point_energy_kJ_per_mol": 524.8, "symmetry_number": 0.5, "searched": {"relaxations by the learned potential": 660, "constitutions ranked by DFT": 83, "forms that DFT began to relax": 14}, "other_forms": [{"form": "[Cd(C₃H₂O₄)(H₂O)₅]", "spin": "singlet", "shape": "octahedral", "donors": {"carboxyl O of C₃H₂O₄": 1, "H₂O": 5}, "free_energy_above_it_with_no_outer_waters_kJ_per_mol": {"ωB97M-V": -8.3, "PBE0-D3(BJ)": -13.0, "r²SCAN-D4": -5.0, "LC-ωPBE-D3(BJ)": -16.4}}, {"form": "[Cd(C₃H₂O₄)(H₂O)₃]", "spin": "singlet", "shape": "trigonal bipyramidal", "donors": {"carboxyl O of C₃H₂O₄": 2, "H₂O": 3}, "free_energy_above_it_with_no_outer_waters_kJ_per_mol": {"ωB97M-V": -15.4, "PBE0-D3(BJ)": -20.6, "r²SCAN-D4": -3.7, "LC-ωPBE-D3(BJ)": -31.5}}], "B3LYP-D4_harmonic_wavenumbers_cm⁻¹": "16 25 39 56 65 76 80 84 89 95 100 105 124 128 134 148 163 180 182 195 224 237 240 249 251 265 284 317 359 380 402 410 419 442 449 465 468 498 516 563 580 582 627 698 757 810 878 922 925 969 991 1173 1269 1352 1408 1458 1552 1566 1566 1573 1575 1596 1599 1618 3069 3129 3133 3307 3434 3690 3750 3758 3804 3813 3815 3818 3826 3838", "B3LYP-D4_atoms_Å": "Cd 0.000 0.000 0.000; O -1.551 -0.225 1.651; C -2.558 0.555 1.719; O -3.286 0.853 0.736; C -2.844 1.190 3.066; C -1.961 2.420 3.361; O -2.252 3.091 4.375; O -0.986 2.683 2.584; H -3.896 1.501 3.137; H -2.649 0.462 3.869; O 0.230 -1.915 -1.439; O -0.457 2.378 -0.051; O 1.205 -1.616 1.329; O 1.943 0.686 -1.121; O -1.948 0.055 -1.416; O 1.178 1.047 2.075; H -0.137 -1.733 -2.319; H 1.150 -2.180 -1.598; H -0.761 2.558 0.877; H -1.227 2.555 -0.612; H 1.988 -1.975 0.882; H 1.548 -0.965 1.969; H 1.911 1.637 -1.320; H 2.033 0.249 -1.983; H -2.577 0.372 -0.704; H -1.904 0.773 -2.067; H 0.438 1.619 2.389; H 1.889 1.659 1.835", "forms_compared_with_outer_waters": {"about": "Each is from its own search, and as DFT left it. Their free energies are by ωB97M-V and the learned potential's vibrations, and are unsure by about 10 kJ/mol. ", "forms": [{"form": "[Cd(C₃H₂O₄)(H₂O)₆]", "spin": "singlet", "shape": "capped trigonal prismatic", "donors": {"carboxyl O of C₃H₂O₄": 1, "H₂O": 6}, "free_energy_kJ_per_mol": 0}, {"form": "[Cd(C₃H₂O₄)(H₂O)₅]", "spin": "singlet", "shape": "octahedral", "donors": {"carboxyl O of C₃H₂O₄": 1, "H₂O": 5}, "free_energy_kJ_per_mol": 3}]}, "its_clusters_with_outer_waters": [{"hydrogen_bonds_given_to_the_outer_waters": 8, "hydrogen_bonds_taken_from_them": 8, "ωB97M-V_charge_on_them_e": -0.09, "B3LYP-D4_bonds_to_the_centre_Å": {"carboxyl O of C₃H₂O₄": [2.409], "H₂O": [2.35, 2.388, 2.399, 2.432, 2.447, 2.518]}, "ωB97M-V_chemical_potential_less_that_with_no_outer_waters_kJ_per_mol": -15.2}], "the_first_cluster's_B3LYP-D4_atoms_Å": "Cd 0.000 0.000 0.000; O -1.460 -0.407 1.873; C -2.578 0.168 2.035; O -3.454 0.248 1.127; C -2.859 0.819 3.374; C -2.162 2.176 3.552; O -2.529 2.870 4.528; O -1.250 2.509 2.729; H -3.938 0.963 3.520; H -2.489 0.171 4.184; O 0.519 -1.141 -2.101; O -0.759 2.264 0.018; O 0.794 -2.069 0.783; O 2.052 0.894 -0.862; O -2.153 -0.237 -1.107; O 1.060 1.049 2.029; H -0.209 -1.773 -2.302; H 1.314 -1.690 -1.935; H -1.085 2.403 0.938; H -1.526 2.401 -0.591; H 1.448 -2.407 0.129; H 1.314 -1.932 1.599; H 1.988 1.890 -0.860; H 2.099 0.635 -1.796; H -2.745 -0.139 -0.305; H -2.333 0.576 -1.621; H 0.251 1.412 2.448; H 1.651 1.831 1.924; O 3.959 -0.659 0.447; H 3.544 -0.847 1.317; H 3.360 0.005 0.038; O -1.202 5.138 5.242; H -1.708 4.318 5.006; H -0.554 5.196 4.508; O -2.862 2.434 -1.706; H -3.614 2.564 -1.072; H -2.901 3.171 -2.334; O -4.661 2.548 0.333; H -4.316 1.709 0.729; H -5.595 2.374 0.143; O 2.483 3.420 1.942; H 1.780 3.970 2.376; H 3.309 3.594 2.418; O 0.294 4.700 2.887; H 0.000 5.313 2.196; H -0.329 3.921 2.828; O 2.465 -1.071 2.844; H 2.959 -1.002 3.674; H 1.993 -0.207 2.715; O -0.243 -1.602 4.048; H 0.700 -1.586 3.809; H -0.678 -1.147 3.290; O 1.603 3.521 -0.665; H 0.686 3.250 -0.427; H 2.044 3.630 0.207; O -1.814 -2.613 -2.370; H -2.226 -2.636 -3.247; H -2.138 -1.779 -1.951; O 2.739 -2.533 -1.114; H 3.344 -1.947 -0.589; H 3.219 -3.357 -1.283; O -2.899 7.290 5.137; H -2.753 7.782 5.959; H -2.279 6.519 5.191"}], "run_times": ["a search by a learned potential (OrbMol-v2, with a cheap continuum), with single points by B3LYP-D4 in C-PCM water in PySCF, 3 runs (3 to 25 atoms): 18 to 315 s each on 8 vCPUs (AMD EPYC).", "relaxation of the likeliest forms by B3LYP-D4 in C-PCM water, in PySCF, 5 runs (16 to 25 atoms): 116 to 1,202 s each on 8 vCPUs (AMD EPYC, Intel Xeon).", "a search by a learned potential (OrbMol-v2, with a cheap continuum), with single points and forces by B3LYP-D4 in C-PCM water in PySCF (25 atoms): 228 s on 8 vCPUs (Intel Xeon).", "relaxation of the likeliest forms by B3LYP-D4 in C-PCM water, in PySCF, 2 runs (3 to 9 atoms): 17 to 71 s each on 4 vCPUs (AMD EPYC).", "vibrations by B3LYP-D4 in C-PCM water, in PySCF, 2 runs (3 to 9 atoms): 5 to 139 s each on 4 vCPUs (AMD EPYC).", "def2-TZVPD single points in PySCF, in four functionals in SMD water, and in ωB97M-V also in C-PCM and a vacuum, 12 runs (3 to 25 atoms): 11 to 1,053 s each on 4 vCPUs (AMD EPYC, Intel Xeon).", "vibrations by B3LYP-D4 in C-PCM water, in PySCF, 7 runs (16 to 28 atoms): 158 to 1,153 s each on 16 vCPUs (AMD EPYC, Intel Xeon).", "a search of outer waters by a learned potential (OrbMol-v2, with a cheap continuum), 9 runs (45 to 64 atoms): 699 to 1,612 s each on 32 vCPUs (AMD EPYC, Intel Xeon).", "relaxation with outer waters by B3LYP-D4 in C-PCM water, in PySCF, 7 runs (45 to 58 atoms): 500 to 1,092 s each on 16 vCPUs (AMD EPYC, Intel Xeon).", "def2-TZVPD single points in PySCF, in three functionals in SMD water, 4 runs (58 to 64 atoms): 701 to 1,248 s each on 32 vCPUs (AMD EPYC, Intel Xeon).", "def2-TZVPD single points in PySCF, in three functionals in SMD water, 5 runs (45 to 55 atoms): 601 to 1,082 s each on 16 vCPUs (AMD EPYC).", "vibrations with outer waters by B3LYP-D4 in C-PCM water, in PySCF, 11 runs (45 to 64 atoms): 1,426 to 3,902 s each on 32 vCPUs (AMD EPYC).", "a search by a learned potential (OrbMol-v2, with a cheap continuum), with single points by B3LYP-D4 in C-PCM water in PySCF (25 atoms): 414 s on 16 vCPUs (AMD EPYC).", "a search by a learned potential (OrbMol-v2, with a cheap continuum), with single points and forces by B3LYP-D4 in C-PCM water in PySCF, 2 runs (22 to 28 atoms): 655 to 767 s each on 16 vCPUs (AMD EPYC).", "relaxation of the likeliest forms by B3LYP-D4 in C-PCM water, in PySCF (28 atoms): 708 s on 16 vCPUs (AMD EPYC).", "def2-TZVPD single points in PySCF, in four functionals in SMD water, and in ωB97M-V also in C-PCM and a vacuum (28 atoms): 801 s on 8 vCPUs (AMD EPYC).", "relaxation with outer waters by B3LYP-D4 in C-PCM water, in PySCF, 2 runs (61 to 64 atoms): 987 to 1,045 s each on 32 vCPUs (AMD EPYC, Intel Xeon)."]}